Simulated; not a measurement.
{"formula": "LaIn3Bi2", "space_group": "C2/c", "property": "relaxed structure and formation energy", "method": {"name": "r²SCAN+rVV10", "program": "dft"}, "notes": ["DFT took every step of the relaxation. No distortion of lower symmetry was looked for, except any that an order of spins or orbitals brings, so the crystal may be unstable against one.", "The values with spin–orbit coupling rest on a further run, with no atom moved. All the others leave it out.", "The hull is built from a list of measured and predicted phases of these elements, in the same method. Most of those were relaxed by a learned potential and then loosely by DFT, which in a few left the potential's cell as it was.", "Without spin–orbit coupling, which lowers free atoms of Tl, Pb, Bi and Po, the cohesive energy is too high.", "The states at the Fermi level are averaged over about 0.1 eV.", "A label such as In1 counts that element's sites, in the structure's order.", "The formation energy is relative to double hcp La, fcc In and rhombohedral Bi.", "Our list of phases has no other structure of this formula, so none was compared."], "caution": "Some of these results are doubtful; see the notes after them.", "structure": {"cell": {"a": 6.713, "b": 11.604, "c": 8.927, "beta": 91.77}, "sites": [["La", "4e", 0, 0.1069, 0.25], ["In", "4e", 0, 0.6047, 0.25], ["In", "8f", 0.2454, 0.3682, 0.0692], ["Bi", "8f", 0.2273, 0.3733, 0.4081]], "relaxed_in": "r²SCAN+rVV10", "before_relaxation": {"source": "a calculated one from the Alexandria database", "space_group": "C2/c", "cell": {"a": 6.745, "b": 11.656, "c": 9.125, "beta": 91.7}, "sites": [["La", "4e", 0, 0.1126, 0.25], ["In", "4e", 0, 0.6151, 0.25], ["In", "8f", 0.2455, 0.3723, 0.0684], ["Bi", "8f", 0.2355, 0.372, 0.406]]}}, "values": {"formation_energy_eV_per_atom": -0.37, "energy_above_hull_meV_per_atom": 78, "cohesive_energy_eV_per_atom": 3.25, "band_gap_eV": 0.0, "states_at_fermi_level_per_eV_per_atom": 0.49, "unenhanced_sommerfeld_coefficient_mJ_per_K2_per_mol_of_atoms": 1.16, "density_g_per_cm3": 8.61, "volume_Å3_per_atom": 28.96, "magnetic_order": "none", "formation_energy_with_spin_orbit_eV_per_atom": -0.363, "band_gap_with_spin_orbit_eV": 0.0, "states_at_fermi_level_with_spin_orbit_per_eV_per_atom": 0.49, "dimensions_of_bonding": 3, "is_polar": false, "nearest_neighbours_Å": {"In–In": 3.01, "In–Bi": 3.03, "La–In": 3.36}, "neighbours": {"La": "8 In at 3.36 to 3.83 Å and 6 Bi (2 at 3.52, 2 at 3.58 and 2 at 3.71 Å)", "In1": "4 In (2 at 3.26 and 2 at 3.61 Å), 2 La at 3.36 Å and 4 Bi (2 at 3.38 and 2 at 3.46 Å)", "In2": "4 In at 3.01 to 3.84 Å, 4 Bi at 3.03 to 3.54 Å and 3 La (1 at 3.38, 1 at 3.61 and 1 at 3.83 Å)", "Bi": "6 In at 3.03 to 3.54 Å, 1 Bi at 3.31 Å and 3 La (1 at 3.52, 1 at 3.58 and 1 at 3.71 Å)"}, "lowest_mixture_of_other_formulas": [{"formula": "InBi", "space_group": "F-43m", "share_of_atoms": 0.333, "formation_energy_eV_per_atom": -0.04, "structure_is_from": "the Materials Project"}, {"formula": "LaBi", "space_group": "Fm-3m", "share_of_atoms": 0.333, "formation_energy_eV_per_atom": -1.305, "structure_is_from": "the Materials Project"}, {"formula": "In", "share_of_atoms": 0.333}], "energy_above_that_mixture_meV_per_atom": 78, "lower_form_from_a_second_start": {"space_group": "C2/c", "cell": {"a": 6.829, "b": 10.958, "c": 9.238, "beta": 92.67}, "sites": [["La", "4e", 0, 0.1453, 0.25], ["In", "4e", 0, 0.6078, 0.25], ["In", "8f", 0.3332, 0.3502, 0.1066], ["Bi", "8f", 0.2146, 0.4068, 0.4316]]}}, "notes_on_the_results": {"notes": ["Started from a learned potential's guess instead, DFT relaxes the crystal into another form, with space group C2/c and 28.77 Å³ per atom, which is 14 meV per atom lower, and which the energy above the hull doesn't count.", "Neighbours in that form: La has 8 In at 3.44 to 3.66 Å and 6 Bi (2 at 3.50, 2 at 3.60 and 2 at 3.71 Å). In1 has 4 Bi (2 at 3.10 and 2 at 3.35 Å), 2 In at 3.16 Å and 2 La at 3.44 Å. In2 has 3 In (1 at 3.13, 1 at 3.16 and 1 at 3.41 Å), 4 Bi (3 at 3.19 to 3.21 and 1 at 3.79 Å) and 3 La (1 at 3.50, 1 at 3.54 and 1 at 3.66 Å). Bi has 6 In (5 at 3.10 to 3.35 and 1 at 3.79 Å), 3 La (1 at 3.50, 1 at 3.60 and 1 at 3.71 Å) and 1 Bi at 3.68 Å.", "The other values and the later notes are of the crystal, and not of that form.", "The InBi in the mixture lies 13 meV per atom below a measured form, which is in space group P4/nmm (COD 9008957).", "No lower state came from starting with parallel or opposed spins."], "on_the_method": {"known_error": "On compounds with a large volume per atom in our tests, it missed measured formation enthalpies by 0.06 eV per atom and volumes by 1.7% on average. Its competing phases and elements may have used any of our builds. Put on one zero, their energies agreed within 0.13 meV per atom in nine of ten, but about one magnetic run in fifty ended in another state."}}, "run_times": {"relaxation_and_ground_state": ["The learned potential PET-MAD, first guess at the structure, which DFT may not use (12 atoms): 15 s on 4 vCPUs (AMD EPYC).", "r²SCAN+rVV10 single point, 2 runs (12 atoms, spin-polarised): 19 s (24 k-points) and 23 s (30 k-points) on 4 vCPUs.", "r²SCAN+rVV10 single point, 20 runs: from 7 s (12 atoms, 96 k-points, spin-polarised, light settings) to 42 s (24 atoms, 64 k-points, spin-polarised, light settings) on 16 vCPUs, summing to 5.7 min.", "r²SCAN+rVV10 relaxation, 4 runs (12 atoms): from 11 s (45 k-points, 9 steps) to 28 s (288 k-points, 5 steps) on 16 vCPUs (AMD EPYC), summing to 80 s.", "r²SCAN+rVV10 single point with band energies (12 atoms, 144 k-points, bands at 203 k-points): 13 s on 16 vCPUs (AMD EPYC).", "r²SCAN+rVV10 single point with density of states (12 atoms, 63 k-points, 504-point k-mesh for the density of states): 27 s on 16 vCPUs (Intel Xeon).", "r²SCAN+rVV10+SOC single point with density of states (12 atoms, 63 k-points, 504-point k-mesh for the density of states): 37 s on 16 vCPUs (AMD EPYC).", "Together these used 2.3 vCPU-hours."]}}